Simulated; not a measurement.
{"formula": "CuMnIrO6", "space_group": "C2/c", "property": "relaxed structure and formation energy", "method": {"name": "r²SCAN+U (U = 1.7 eV on Mn)", "program": "our DFT code", "known_error": "On oxides and halides with a U in our tests, it missed measured formation enthalpies by 0.03 eV per atom and volumes by 1% on average. Its competing phases and elements may have used any of our builds. Put on one zero, their energies agreed within 0.13 meV per atom in nine of ten, but about one magnetic run in fifty ended in another state."}, "notes": ["A learned potential took the relaxation's first steps, and DFT finished it. No distortion of lower symmetry was looked for, except any that an order of spins or orbitals brings, so the crystal may be unstable against one.", "The values with spin–orbit coupling rest on a further run, with no atom moved and the spins started along c. All the others leave it out. In our tests on six compounds, our DFT code and VASP differed by 0.01 eV per atom on average in the coupling's effect on the formation energy.", "The hull is built from a list of measured and predicted phases of these elements, in the same method. Most of those were relaxed by a learned potential and then loosely by DFT, which in a few left the potential's cell as it was.", "The energies of the metals with a U, and of O₂, F₂ and Cl₂, each have a shift that is fitted to measured formation enthalpies.", "A label such as O1 counts that element's sites, in the structure's order.", "The formation energy is relative to fcc Cu, Mn's fitted energy, fcc Ir and O₂'s fitted energy.", "Our list of phases has no other structure of this formula, so none was compared.", "r²SCAN binds monovalent Cu in oxides too weakly against divalent Cu and the metal, by about 0.1 eV for each Cu atom in our test against measurement. So it makes Cu₂O unstable against CuO and Cu, though the real one is stable.", "Its gap is called direct or indirect in the zone of the magnetic cell, which is twice as large as the crystal's primitive cell and folds its bands.", "The magnetic orders were compared without spin–orbit coupling, which is strong on Ir, and can change which is lowest.", "r²SCAN+U can choose the wrong magnetic order, or give one to a crystal that really has none."], "caution": "Some of these results are doubtful; see the notes after them.", "structure": {"cell": {"a": 4.896, "b": 8.589, "c": 8.676, "beta": 91.66}, "sites": [["Cu", "4a", 0, 0, 0], ["Mn", "4e", 0, 0.3221, 0.25], ["Ir", "4e", 0, 0.6572, 0.25], ["O", "8f", 0.1582, 0.4881, 0.3692], ["O", "8f", 0.1742, 0.1679, 0.3716], ["O", "8f", 0.1845, 0.1859, 0.8683]], "relaxed_in": "r²SCAN+U (U = 1.7 eV on Mn)", "before_relaxation": {"source": "a calculated one from the Alexandria database", "space_group": "P-31c", "cell": {"a": 5.007, "c": 8.741}, "sites": [["Cu", "2b", 0, 0, 0], ["Mn", "2c", "1/3", "2/3", 0.25], ["Ir", "2d", "2/3", "1/3", 0.25], ["O", "12i", 0.0024, 0.3533, 0.1289]]}}, "values": {"formation_energy_eV_per_atom": -1.1, "energy_above_hull_meV_per_atom": 79, "band_gap_eV": 0.22, "gap_is_direct": false, "least_direct_gap_eV": 0.3, "density_g_per_cm3": 7.41, "volume_Å3_per_atom": 10.13, "magnetic_order": "antiferromagnetic", "kind_of_order_is_decided_in_this_method": false, "net_moment_μB_per_formula_unit": 0.0, "formation_energy_with_spin_orbit_eV_per_atom": -1.111, "band_gap_with_spin_orbit_eV": 0.21, "dimensions_of_bonding": 3, "is_polar": false, "nearest_neighbours_Å": {"Mn–O": 1.88, "Ir–O": 1.91, "Cu–O": 2.0}, "neighbours": {"Cu": "6 O (2 at 2.00, 2 at 2.03 and 2 at 2.17 Å) [CuO₆ octahedron, angles 85 to 95°]", "Mn": "6 O (4 at 1.88 and 2 at 1.91 Å) [MnO₆ octahedron, angles 84 to 93°]", "Ir": "6 O (2 at 1.91, 2 at 1.93 and 2 at 1.94 Å) [IrO₆ octahedron, angles 83 to 94°]", "O1": "1 Mn at 1.91 Å, 1 Ir at 1.93 Å and 1 Cu at 2.00 Å", "O2": "1 Mn at 1.88 Å, 1 Ir at 1.94 Å and 1 Cu at 2.03 Å", "O3": "1 Mn at 1.88 Å, 1 Ir at 1.91 Å (Mn–O–Ir 97°) and 1 Cu at 2.17 Å"}, "shortest_distances_of_other_pairs_Å": {"Mn–Ir": 2.83, "Cu–Ir": 3.49, "Cu–Mn": 3.52}, "lowest_mixture_of_other_formulas": [{"formula": "CuIr2O6", "space_group": "P4_2/mnm", "share_of_atoms": 0.5, "formation_energy_eV_per_atom": -0.938, "structure_is_by_analogy": true}, {"formula": "MnO2", "space_group": "P4_2/mnm", "share_of_atoms": 0.333, "formation_energy_eV_per_atom": -1.836, "structure_is_from": "the Materials Project"}, {"formula": "Cu3O4", "space_group": "P2_1/c", "share_of_atoms": 0.13, "formation_energy_eV_per_atom": -0.753, "structure_is_by_analogy": true}, {"formula": "O2", "share_of_atoms": 0.037}], "energy_above_that_mixture_meV_per_atom": 79}, "notes_on_the_results": {"notes": ["The crystal's relaxation began in space group P-31c with 18 atoms in the primitive cell, and didn't keep that symmetry.", "Through its 6 O, Cu shares corners with 6 Mn and 6 Ir. Through its 6 O, Mn shares edges with 3 Ir, and corners with 6 Cu. Through its 6 O, Ir shares edges with 3 Mn, and corners with 6 Cu.", "The magnetic order is undecided, since the states that were compared may fill their orbitals differently.", "Occupations of the d shells' natural orbitals, out of 1 for each spin, with U = 1.7 eV on Mn: Mn, majority 0.99 × 3, 0.49, 0.47 and minority 0.34, 0.31, 0.14 × 2, 0.13.", "The electrons with a U may settle in several states, and this is the lowest that a search found in this cell.", "Spin–orbit coupling changes the gap by at most a third, and on average narrows the direct gaps by under a third of the least one, so the bands are taken not to be inverted by it. Its band edges weren't searched for again with spin–orbit coupling, so its gap with that may be too wide.", "The crystal has moments on Cu and Ir, which have no U, and in our tests on such compounds so narrow a gap in r²SCAN+U was typically a seventh of HSE06's."]}, "run_times": {"relaxation_and_ground_state": ["The learned potential PET-OMat, first guess at the structure, which DFT may not use (18 atoms): 9 s on 4 vCPUs (AMD EPYC).", "Our DFT code, r²SCAN+U single point, 3 runs (18 atoms, spin-polarised): from 41 s (144 k-points, light settings) to 2.6 min (75 k-points) on 4 vCPUs (AMD EPYC), summing to 4.3 min.", "Our DFT code, r²SCAN+U single point, 7 runs (spin-polarised, light settings): from 19 s to 1.8 min (both of those: 18 atoms, 108 k-points) on 16 vCPUs (AMD EPYC), summing to 7.0 min.", "Our DFT code, r²SCAN+U search for the lowest filling of the orbitals, 3 runs (spin-polarised, light settings): from 25 s (36 atoms, 12 k-points) to 44 s (18 atoms, 18 k-points) on 4 vCPUs (AMD EPYC), summing to 1.8 min.", "Our DFT code, r²SCAN+U single point, 34 runs: from 10 s (18 atoms, 144 k-points, light settings) to 44 s (18 atoms, 144 k-points, spin-polarised, light settings) on 4 vCPUs (AMD EPYC), summing to 13 min.", "Our DFT code, r²SCAN+U single point, 48 runs (spin-polarised): from 9 s (18 atoms, 75 k-points, light settings) to 69 s (36 atoms, 300 k-points) on 16 vCPUs (AMD EPYC), summing to 15 min.", "Our DFT code, r²SCAN+U relaxation, 6 runs (spin-polarised): from 23 s (18 atoms, 320 k-points, 6 steps) to 73 s (36 atoms, 108 k-points, 8 steps) on 16 vCPUs (AMD EPYC), summing to 4.2 min.", "Our DFT code, r²SCAN+U single point with band energies, 4 runs (36 atoms, spin-polarised): from 19 s (45 k-points, bands at 15 k-points) to 1.8 min (300 k-points, bands at 68 k-points) on 16 vCPUs (AMD EPYC), summing to 4.8 min.", "Our DFT code, r²SCAN+U+SOC single point with band energies (36 atoms, 45 k-points, bands at 15 k-points): 76 s on 16 vCPUs (AMD EPYC).", "Together these used 9.8 vCPU-hours."]}}